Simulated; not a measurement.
{"formula": "Ca2MgAu2In3", "space_group": "Cm", "property": "orbital make-up of the electronic states", "method": {"name": "r²SCAN, with Löwdin's projections of the states", "program": "our DFT code", "known_error": "In our tests on 61 crystals, our DFT code and VASP agreed within 0.05 eV on a centre and 1 point on a share nine times in ten, but another choice of orbitals often changes a share by 10 to 60% of itself, and typically moves a centre by 0.1 eV, or by 0.3 for an early metal's d and 0.7 for a metal's p."}, "notes": ["Our DFT code projects the states on free atoms' orbitals, made orthogonal by Löwdin's method, and our own script averages over energy, so counts and shares are approximate.", "A shell's centre is the mean energy of the middle 80% of its filled states, over all its element's atoms, and its marks are the means around their 10% and 90% points. Its count includes its share of the bonds, so a formally empty shell has one too.", "Energies are from the Fermi level, and states are counted down to −12 eV, or −17 for In 5s and In 5p. A shell may have gaps between its marks, so its centre is a mean and needn't be a level. Weight in a distant band can pull a mark far out, and the centre too.", "Densities of states are of both spins, and are converged to about 5%, except beside narrow peaks and in dips. Those at the Fermi level are averaged over about 0.1 eV, so beside a steep edge they take in its tail.", "The rest of the states lies in shells that aren't named, such as most elements' outer s, or in no orbital, as between the atoms. Most metals' empty p shells aren't projected on, so their neighbours' counts and shares take in part of that weight.", "The empty d shell of Ca is projected on for the shares, and not for the counts.", "The d shell of Ca is wide enough to take in part of the neighbours' states, so its weight at the Fermi level can be too high.", "These states are calculated without spin–orbit coupling, which would split Au 5d and In 5p."], "structure": {"cell": {"a": 10.655, "b": 4.516, "c": 7.833, "beta": 90.42}, "sites": [["Ca", "2a", 0, 0, 0], ["Ca", "2a", 0.1372, 0, 0.5027], ["Mg", "2a", 0.4172, 0, 0.3051], ["Au", "2a", 0.2896, 0, -0.0004], ["Au", "2a", 0.8534, 0, 0.4975], ["In", "2a", 0.43, 0, 0.6958], ["In", "2a", 0.7034, 0, 0.1989], ["In", "2a", 0.7069, 0, 0.8029]], "relaxed_in": "r²SCAN", "starting_structure": "a calculated one from the Open Quantum Materials Database"}, "values": {"filled_shells": {"Au 5d": {"electrons_per_atom": 9.7, "centre_eV": -5.11, "lower_mark_eV": -5.8, "upper_mark_eV": -4.3}, "In 5s": {"electrons_per_atom": 1.4, "centre_eV": -5.62, "lower_mark_eV": -8.3, "upper_mark_eV": -1.8}, "In 5p": {"electrons_per_atom": 2.7, "centre_eV": -2.61, "lower_mark_eV": -6.3, "upper_mark_eV": -0.4}}, "states_at_the_fermi_level_per_eV_per_atom": 0.34, "mean_states_per_eV_per_atom_in_ranges_from_the_fermi_level": {"−1.5 to 0 eV": 0.44, "−0.3 to 0 eV": 0.38, "0 to 0.3 eV": 0.34, "0 to 1.5 eV": 0.31}, "shares_at_the_fermi_level_percent": {"In 5p": 44, "Ca 3d": 24, "In 5s": 5, "Au 5d": 3, "the rest": 23}, "states_at_the_fermi_level_per_eV_per_atom_of_its_element": {"Ca 3d": 0.32, "Au 5d": 0.047, "In 5s": 0.046, "In 5p": 0.4}}, "ground_state": {"method": "r²SCAN", "program": "our DFT code", "energy_above_hull_meV_per_atom": 22, "magnetic_order": "none"}, "notes_on_the_results": {"notes": ["Within 1.5 eV of the Fermi level the density of states, per eV and atom and averaged over about 0.1 eV, is highest (0.51) at the upper end of that range. Within 1.5 eV of the Fermi level it is lowest (0.20) at +0.95 eV."]}, "run_times": {"this_property": ["Our DFT code, r²SCAN single point with density of states, 2 runs (8 atoms, 405 k-points, 2,304-point k-mesh for the density of states): 86 to 88 s each on 16 vCPUs (AMD EPYC).", "Of these, the runs added for the analysis of the shells (methods run: r²SCAN) used 23 vCPU-minutes.", "Of these, the runs added for the analysis of the Fermi level (methods run: r²SCAN) used 23 vCPU-minutes.", "A calculation may also rest on runs that weren't added for it."]}}